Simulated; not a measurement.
{"formula": "Pt2Si", "space_group": "I4/mmm", "property": "pair of antisites", "of": {"defect": "Pt and Si on each other's sites", "charge": 0}, "method": {"name": "r²SCAN supercell, relaxed in a fixed cell", "program": "dft", "known_error": "It wasn't checked against measurement; in seven tests a larger cell changed it by up to 0.34 eV, and may change it by more where the two atoms aren't neighbours or leave their sites."}, "notes": ["Two nearby atoms of unlike elements, from among Pt and Si, were exchanged in a supercell of 48 atoms that repeats every 9.9 Å, and all atoms were relaxed in the fixed cell.", "The values leave out spin–orbit coupling."], "values": {"energy_to_exchange_two_nearby_atoms_eV": 4.13}, "structure": {"cell": {"a": 3.945, "c": 5.952}, "sites": [["Pt", "4d", 0, 0.5, 0.25], ["Si", "2a", 0, 0, 0]], "relaxed_in": "r²SCAN", "starting_structure": "a measured one from the Crystallography Open Database"}, "ground_state": {"method": "r²SCAN", "program": "dft", "energy_above_hull_meV_per_atom": 0, "magnetic_order": "none"}, "notes_on_the_results": {"notes": ["The pair is Pt–Si (2.47 Å), whose exchange takes 4.13 eV.", "The mean distance to the atoms that were nearest to each site goes from 2.47 to 2.47 Å with Si on Pt's site and from 2.47 to 2.63 Å with Pt on Si's site.", "A learned potential (PET-OMat) gave DFT its first guess, and found no other low minimum by pushing the atoms around this pair, leaving aside any in which it goes back."]}, "run_times": {"this_property": ["The learned potential PET-OMat, relaxations of a supercell with an antisite pair (48 atoms, 1 defect position): 24 s on 16 vCPUs (AMD EPYC).", "r²SCAN relaxation in a fixed cell, 2 runs (48 atoms, 3×3×3 k-mesh): 2.6 min (4 steps) and 4.9 min (6 steps) on 16 vCPUs (AMD EPYC).", "r²SCAN single point, 4 runs: from 12 s (3 atoms, 3,072 k-points) to 6.0 min (48 atoms, 192 k-points) on 16 vCPUs, summing to 13 min.", "r²SCAN single point (3 atoms, 432 k-points): 2 s on 4 vCPUs (Intel Xeon).", "Together these used 5.6 vCPU-hours.", "Its runs, timed or not, include those on the perfect crystal."]}}